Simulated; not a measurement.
{"formula": "Bi3In3S8", "space_group": "R-3m", "property": "plasma frequency and Fermi velocity", "method": {"name": "r²SCAN+rVV10", "program": "The DFT code and BoltzTraP2 26.3.1", "known_error": "In our tests on 28 metals, its plasma frequencies missed the measured ones by 13% in the median and were mostly too high, most of all in the magnets Fe and FeSn, at 1.7 and 2.6 times the measured."}, "notes": ["BoltzTraP2 interpolated the bands from 77 irreducible k-points. The sums over the Fermi surface are at 300 K, without spin–orbit coupling. The plasma frequency is Drude's, unscreened. All electrons are taken to have one mean free path λ, which isn't calculated. Correlations that make electrons heavier are left out."], "structure": {"cell": {"a": 8.145, "c": 19.346}, "sites": [["Bi", "9d", 0.5, 0, 0.5], ["In", "3a", 0, 0, 0], ["In", "6c", 0, 0, 0.3817], ["S", "6c", 0, 0, 0.2487], ["S", "18h", 0.1568, 0.8432, 0.0806]], "relaxed_in": "r²SCAN+rVV10", "starting_structure": "a calculated one from the Alexandria database"}, "values": {"plasma_frequency_eV": 2.91, "rms_fermi_velocity_1e5_m_per_s": 6.28, "resistivity_times_mean_free_path_1e-16_ohm_m2": 37.1, "lowest_plasma_frequency_eV": 2.34, "highest_plasma_frequency_eV": 3.16, "resistivity_times_mean_free_path_along_best_axis_1e-16_ohm_m2": 32.1, "resistivity_times_mean_free_path_along_worst_axis_1e-16_ohm_m2": 53.5}, "ground_state": {"method": "r²SCAN+rVV10", "program": "dft", "energy_above_hull_meV_per_atom": 125, "magnetic_order": "none"}, "notes_on_the_results": {"notes": ["The plasma frequency is 3.16 eV in the ab plane and 2.34 along c, with a root mean square of 2.91.", "The resistivity times λ is 32.1 × 10⁻¹⁶ Ω m² in the ab plane and 53.5 along c, with a harmonic mean of 37.1.", "The remaining notes are on the crystal's structure and ground state.", "Spin–orbit coupling takes the ground state's density of states at the Fermi level from 0.22 to 0.32 per eV per atom."]}, "run_times": {"this_property": ["r²SCAN+rVV10 single point with band energies, 3 runs (14 atoms, 5×5×5 k-mesh): from 8 s (bands at 32 k-points) to 20 s (bands at 320 k-points) on 16 vCPUs (AMD EPYC), summing to 38 s.", "BoltzTraP2, band interpolation and Boltzmann transport, 2 runs (14 atoms, 3 bands): 4 s (32 irreducible k-points) and 4 s (77 irreducible k-points) on 4 vCPUs (AMD EPYC).", "Together these used 11 vCPU-minutes."]}}